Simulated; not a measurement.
{"material": "amorphous Al₀.₉Nb₀.₁O₁.₆ on monolayer MoS₂", "family": "amorphous insulators on monolayer channels", "design": {"channel": "MoS2", "host": "Al", "guest": "Nb", "share": 0.1, "nitrogen": 0}, "what": "one periodic stack of amorphous Al₀.₉Nb₀.₁O₁.₆ and monolayer MoS₂, with two interfaces", "formula": "Al45Mo12Nb5H8O84S24", "method": "A stack is periodic, with one perfect trigonal prismatic sheet of 12 formula units between the two faces of a film of the insulator. The film was melted and quenched alone by the learned potential PET-MAD, with every mass set to 25 u, and four hydrogens on each face, which extra anions balance (two H₂O in an oxide). Restraints kept it within 21 Å, the anions apart, and each hydrogen on an anion near its face. That potential, with D3's dispersion, laid the sheet on the film and set the stack's height. Then r²SCAN+rVV10 relaxed its atoms for up to about eight steps at Γ, and r²SCAN at one other k-point lined up the sheet and the film's middle by the potentials at their atoms. The insulator's edges are medians over 6 cells of the glass alone, which PET-MAD quenched and r²SCAN relaxed. They are from PBE0 with 1/ε∞ of exact exchange, in one snapshot of PET-MAD's zero-point and 300 K vibrations. The sheet is cut from the 2H crystal, as r²SCAN+rVV10 relaxes that. Its edges are the free sheet's in HSE06, each moved as spin–orbit coupling moves r²SCAN's. The code is our DFT code, but for the crystal, the spin–orbit shifts and the glass's ε∞, which are VASP's.", "check_against_measurements": {"summary": "This method failed its check, against 20 barriers for holes by photoemission on MoS₂ and WS₂ of one or more layers. A change of insulator was 1.31 eV off (root mean square), where 0.5 was allowed and predicting no change gives 1.28. The values were 1.0 eV off, and the worst, one each of TiO₂ and ZnO, 2.5 eV. Three changes of channel on silica were 0.95 eV off, against 0.57. Six conduction edges by internal photoemission were from 0.4 eV too low to 1.4 eV too high. These figures are from before hydrogen was tethered to the anions in the melt. The channel's gap, which the barrier for electrons subtracts, is unchecked, as are the density, the permittivity and the bonds.", "properties": {}}, "caveats": ["The barriers rest on the dipoles of the film's faces, which the potential and the assumed amount of hydrogen set, and the standard errors leave that out. The potential feels no long-range field, and nothing keeps a film unpolarised. So a stack's barriers are for the film's middle, between faces whose own can differ by 2 eV. An insulator that is grown on a sheet may meet it quite differently, and its screening of the sheet's gap isn't included.", "A stack has a gap if r²SCAN gives it over 0.3 eV at its one k-point. The others are averaged in, and the mean is unsound if they are the majority.", "By our own rule, a cell is partly crystallised if its cations' strongest Bragg peak is over half a perfect crystal's. Glassy ones have 0.15 to 0.4 of it, and some lie between.", "The hybrid's gaps of these glasses can miss those of real films by about 2 eV either way. Silica's is 9.9 eV against a measured 8.9 (Afanas'ev and Stesmans, 2000).", "The quick quench leaves defects in some films, such as molecules of water, or silicon with under four anions."], "against_photoemission": "This very pair wasn't compared. In the check's Al₂O₃ on monolayer MoS₂, the insulator's conduction edge over the channel's valence edge is 0.31 eV above one group's measured value, and the barrier for holes is 0.61 eV below one group's measured value. In the check's Al₂O₃ on multilayer MoS₂, the barrier for holes is within 0.1 eV of the median of 2 series of measurements (whose values span 0.0 eV). This design may miss by another amount.", "this_stack": {"electron_barrier_ev": 1.877, "hole_barrier_ev": 2.958, "r2scan_gap_at_one_k_point_ev": 2.144}, "mean_of_all_stacks": {"electron_barrier_ev": 1.982, "hole_barrier_ev": 2.853, "percent_with_a_gap": 100.0}, "partly_crystallised": false, "strongest_bragg_peak_of_the_cations": 0.259, "closest_pair_across_without_hydrogen": {"atoms": "S–O", "angstrom": 3.03}, "hydrogens_on_no_anion": 0, "oxygens_with_two_or_more_hydrogens": 3, "quench_ps": 13.8, "structure_from_learned_potential": {"lattice_angstrom": [[11.0, 0.0, 0.0], [-5.5, 9.526, 0.0], [0.0, 0.0, 26.697]], "sites_fractional": [["Mo", 0.1881, 0.6726, 0.0625], ["S", 0.8549, 0.3398, 0.0039], ["S", 0.8553, 0.3395, 0.1204], ["Mo", 0.3549, 0.0056, 0.0627], ["S", 0.0222, 0.6729, 0.0043], ["S", 0.0213, 0.6723, 0.1207], ["Mo", 0.1895, 0.1722, 0.0624], ["S", 0.8562, 0.8386, 0.0038], ["S", 0.8542, 0.8385, 0.1203], ["Mo", 0.3559, 0.507, 0.0616], ["S", 0.0239, 0.1723, 0.0043], ["S", 0.0193, 0.1712, 0.1196], ["Mo", 0.5213, 0.839, 0.0622], ["S", 0.1881, 0.5066, 0.0038], ["S", 0.1888, 0.5056, 0.1202], ["Mo", 0.5237, 0.3399, 0.0615], ["S", 0.1887, 0.0052, 0.0044], ["S", 0.1881, 0.0057, 0.121], ["Mo", 0.6885, 0.6722, 0.0618], ["S", 0.3555, 0.3392, 0.0035], ["S", 0.3597, 0.3422, 0.1189], ["Mo", 0.8545, 0.0044, 0.0616], ["S", 0.5223, 0.6737, 0.0036], ["S", 0.5223, 0.6729, 0.1201], ["Mo", 0.6883, 0.1725, 0.0621], ["S", 0.3546, 0.8392, 0.0045], ["S", 0.3551, 0.839, 0.1207], ["Mo", 0.855, 0.5062, 0.0623], ["S", 0.5211, 0.1714, 0.004], ["S", 0.5224, 0.1739, 0.1204], ["Mo", 0.0218, 0.8387, 0.0626], ["S", 0.6896, 0.5064, 0.0035], ["S", 0.6885, 0.5066, 0.1201], ["Mo", 0.0216, 0.3392, 0.0619], ["S", 0.6876, 0.0055, 0.0038], ["S", 0.6884, 0.0056, 0.1202], ["O", 0.0044, 0.0618, 0.3584], ["O", 0.929, 0.0385, 0.6388], ["O", 0.3222, 0.656, 0.816], ["O", 0.9011, 0.1902, 0.913], ["O", 0.1278, 0.9756, 0.8119], ["O", 0.0586, 0.3208, 0.3808], ["O", 0.33, 0.2312, 0.3999], ["Al", 0.5752, 0.6249, 0.4531], ["Al", 0.6853, 0.1426, 0.6682], ["O", 0.3837, 0.0578, 0.2458], ["Al", 0.098, 0.6951, 0.3435], ["O", 0.6828, 0.9282, 0.5573], ["Al", 0.2694, 0.3225, 0.6227], ["Nb", 0.3925, 0.8124, 0.4354], ["Al", 0.7528, 0.1081, 0.543], ["Nb", 0.0557, 0.5835, 0.5129], ["O", 0.4423, 0.4614, 0.4756], ["O", 0.2962, 0.7753, 0.4942], ["O", 0.1774, 0.2623, 0.4871], ["O", 0.4882, 0.0438, 0.667], ["Al", 0.3535, 0.7377, 0.3205], ["O", 0.6519, 0.951, 0.6752], ["Al", 0.5332, 0.4744, 0.5399], ["O", 0.255, 0.7252, 0.3836], ["O", 0.5982, 0.5615, 0.7143], ["O", 0.7171, 0.9733, 0.3664], ["Al", 0.7417, 0.36, 0.4825], ["O", 0.4955, 0.6947, 0.3272], ["Al", 0.1202, 0.3754, 0.698], ["O", 0.4722, 0.9255, 0.3226], ["O", 0.718, 0.3202, 0.6448], ["O", 0.4496, 0.1835, 0.5889], ["Al", 0.27, 0.1766, 0.4614], ["Al", 0.0126, 0.7657, 0.6621], ["O", 0.1835, 0.0163, 0.5392], ["Nb", 0.9, 0.15, 0.8506], ["O", 0.9928, 0.2764, 0.2802], ["O", 0.0803, 0.1787, 0.8301], ["O", 0.5928, 0.4835, 0.609], ["Al", 0.6051, 0.0637, 0.3623], ["Nb", 0.2486, 0.9897, 0.5981], ["O", 0.4319, 0.4729, 0.2414], ["O", 0.0393, 0.9049, 0.7103], ["O", 0.4878, 0.2873, 0.6915], ["O", 0.1964, 0.2687, 0.2104], ["O", 0.2003, 0.0084, 0.3306], ["Al", 0.7645, 0.5964, 0.7404], ["Al", 0.9612, 0.1913, 0.6054], ["O", 0.1403, 0.4725, 0.4842], ["O", 0.6916, 0.6835, 0.4011], ["Al", 0.0678, 0.0625, 0.6813], ["O", 0.0952, 0.0256, 0.4524], ["Al", 0.2637, 0.8667, 0.7303], ["O", 0.1572, 0.4263, 0.7652], ["O", 0.5147, 0.9954, 0.4226], ["O", 0.5046, 0.7328, 0.437], ["O", 0.8305, 0.6624, 0.6784], ["O", 0.8592, 0.271, 0.8137], ["O", 0.0483, 0.8579, 0.6065], ["Al", 0.2909, 0.4472, 0.51], ["O", 0.2116, 0.8346, 0.6649], ["O", 0.3499, 0.379, 0.5644], ["Al", 0.5093, 0.1897, 0.5268], ["Al", 0.0796, 0.1882, 0.2653], ["Al", 0.0713, 0.4096, 0.3235], ["Al", 0.5617, 0.3168, 0.6297], ["Al", 0.2438, 0.6169, 0.7577], ["Nb", 0.3945, 0.4819, 0.3049], ["Al", 0.0194, 0.8245, 0.7727], ["O", 0.0004, 0.5974, 0.6472], ["O", 0.884, 0.4547, 0.5334], ["Al", 0.7447, 0.808, 0.5453], ["Al", 0.1883, 0.6609, 0.6418], ["O", 0.3238, 0.417, 0.6784], ["O", 0.2313, 0.2826, 0.3093], ["Al", 0.818, 0.3944, 0.3786], ["Al", 0.0175, 0.3423, 0.4418], ["O", 0.6568, 0.1761, 0.7344], ["O", 0.7482, 0.4819, 0.3458], ["O", 0.7665, 0.9576, 0.8402], ["Al", 0.3473, 0.9908, 0.3137], ["O", 0.908, 0.1522, 0.4461], ["O", 0.2276, 0.7904, 0.2972], ["O", 0.246, 0.5454, 0.3083], ["O", 0.9034, 0.4173, 0.4425], ["Al", 0.6705, 0.624, 0.6511], ["O", 0.6673, 0.1813, 0.5129], ["Al", 0.8193, 0.3093, 0.7567], ["Al", 0.0509, 0.895, 0.4983], ["O", 0.3863, 0.6199, 0.5365], ["Al", 0.0014, 0.103, 0.4882], ["Al", 0.8718, 0.4489, 0.6753], ["O", 0.1831, 0.5616, 0.6933], ["O", 0.3567, 0.3286, 0.7764], ["Al", 0.7449, 0.9407, 0.6254], ["O", 0.8469, 0.7168, 0.786], ["O", 0.6592, 0.6514, 0.5138], ["O", 0.091, 0.1979, 0.722], ["O", 0.1186, 0.7403, 0.7623], ["O", 0.4981, 0.4352, 0.3461], ["O", 0.716, 0.7694, 0.6125], ["Al", 0.3516, 0.7478, 0.5589], ["O", 0.6537, 0.3378, 0.4233], ["Al", 0.4842, 0.1423, 0.721], ["O", 0.3911, 0.1341, 0.4808], ["Al", 0.6661, 0.7986, 0.3543], ["O", 0.7798, 0.2188, 0.3642], ["O", 0.0253, 0.7272, 0.4894], ["O", 0.9968, 0.5104, 0.3453], ["Al", 0.4672, 0.8687, 0.6731], ["Al", 0.4347, 0.4007, 0.7207], ["Al", 0.8897, 0.1314, 0.3763], ["O", 0.7952, 0.7892, 0.3174], ["O", 0.9188, 0.3219, 0.6997], ["O", 0.3366, 0.0347, 0.7542], ["O", 0.615, 0.3772, 0.5217], ["Al", 0.1841, 0.2862, 0.7805], ["O", 0.9845, 0.7608, 0.3522], ["O", 0.1092, 0.3315, 0.6276], ["Al", 0.1938, 0.1525, 0.3565], ["O", 0.1587, 0.6351, 0.5731], ["O", 0.3544, 0.9165, 0.572], ["O", 0.9055, 0.9165, 0.5158], ["O", 0.3786, 0.7989, 0.7297], ["O", 0.2147, 0.14, 0.6384], ["Al", 0.5155, 0.3002, 0.3791], ["Al", 0.9898, 0.9182, 0.3174], ["O", 0.7795, 0.1427, 0.6112], ["O", 0.4973, 0.1525, 0.3436], ["O", 0.0201, 0.0123, 0.2613], ["O", 0.8108, 0.4618, 0.7383], ["Al", 0.7959, 0.6529, 0.3544], ["O", 0.9377, 0.1706, 0.5404], ["O", 0.3799, 0.7429, 0.6267], ["H", 0.2111, 0.2023, 0.1915], ["H", 0.4788, 0.1318, 0.2383], ["H", 0.3518, 0.9906, 0.2189], ["H", 0.2931, 0.3523, 0.2187], ["H", 0.1037, 0.0493, 0.8224], ["H", 0.3977, 0.7502, 0.8203], ["H", 0.7214, 0.873, 0.8596], ["H", 0.2242, 0.0236, 0.7954]]}, "structure_after_r2scan": {"lattice_angstrom": [[11.0, 0.0, 0.0], [-5.5, 9.526, 0.0], [0.0, 0.0, 26.697]], "sites_fractional": [["Mo", 0.1881, 0.6136, 0.052], ["S", 0.8549, 0.2806, 0.9938], ["S", 0.8553, 0.2799, 0.1108], ["Mo", 0.3551, 0.9466, 0.0523], ["S", 0.0211, 0.6133, 0.9937], ["S", 0.0218, 0.6136, 0.1107], ["Mo", 0.1883, 0.1131, 0.0523], ["S", 0.8547, 0.7795, 0.9935], ["S", 0.8544, 0.7797, 0.1106], ["Mo", 0.3548, 0.447, 0.0521], ["S", 0.0221, 0.113, 0.9936], ["S", 0.0202, 0.1123, 0.1101], ["Mo", 0.5214, 0.7798, 0.0523], ["S", 0.1882, 0.4468, 0.9934], ["S", 0.1882, 0.4476, 0.1103], ["Mo", 0.5219, 0.28, 0.0523], ["S", 0.1883, 0.9466, 0.9938], ["S", 0.1885, 0.9465, 0.1109], ["Mo", 0.688, 0.6131, 0.0522], ["S", 0.355, 0.2799, 0.9937], ["S", 0.3554, 0.2804, 0.1106], ["Mo", 0.8543, 0.9459, 0.0519], ["S", 0.5215, 0.6134, 0.9936], ["S", 0.5215, 0.6132, 0.1107], ["Mo", 0.6887, 0.1133, 0.0522], ["S", 0.3551, 0.7803, 0.9936], ["S", 0.3547, 0.7798, 0.1107], ["Mo", 0.855, 0.4466, 0.0524], ["S", 0.5219, 0.1134, 0.9937], ["S", 0.522, 0.1133, 0.1107], ["Mo", 0.0214, 0.7799, 0.0523], ["S", 0.6884, 0.4464, 0.9938], ["S", 0.6883, 0.4468, 0.1108], ["Mo", 0.0216, 0.2802, 0.0519], ["S", 0.6874, 0.9459, 0.9937], ["S", 0.6883, 0.9463, 0.1107], ["O", 0.0024, 0.0743, 0.362], ["O", 0.9334, 0.0579, 0.6427], ["O", 0.306, 0.6793, 0.8218], ["O", 0.8522, 0.1106, 0.9028], ["O", 0.1346, 0.9902, 0.816], ["O", 0.0586, 0.334, 0.3846], ["O", 0.3379, 0.2582, 0.4006], ["Al", 0.5686, 0.6433, 0.4564], ["Al", 0.6886, 0.1591, 0.6713], ["O", 0.3871, 0.0488, 0.2559], ["Al", 0.0896, 0.7013, 0.3488], ["O", 0.6894, 0.9473, 0.56], ["Al", 0.2734, 0.3405, 0.6257], ["Nb", 0.3934, 0.8379, 0.4352], ["Al", 0.758, 0.1272, 0.546], ["Nb", 0.0611, 0.6056, 0.5143], ["O", 0.4411, 0.4774, 0.4782], ["O", 0.301, 0.791, 0.4952], ["O", 0.1796, 0.2837, 0.4891], ["O", 0.4922, 0.0611, 0.6702], ["Al", 0.3381, 0.7362, 0.3293], ["O", 0.6551, 0.9677, 0.6779], ["Al", 0.5347, 0.4938, 0.5428], ["O", 0.2309, 0.719, 0.3913], ["O", 0.6033, 0.5805, 0.7165], ["O", 0.7137, 0.986, 0.3698], ["Al", 0.746, 0.3814, 0.4872], ["O", 0.4879, 0.7063, 0.3266], ["Al", 0.1289, 0.3962, 0.7015], ["O", 0.4477, 0.9201, 0.3497], ["O", 0.7231, 0.3379, 0.6475], ["O", 0.4538, 0.2013, 0.5918], ["Al", 0.2798, 0.2066, 0.4627], ["Al", 0.0175, 0.7841, 0.6651], ["O", 0.1857, 0.0358, 0.5424], ["Nb", 0.8993, 0.1447, 0.8408], ["O", 0.982, 0.2757, 0.2858], ["O", 0.0936, 0.1983, 0.8331], ["O", 0.5961, 0.5019, 0.6119], ["Al", 0.606, 0.0811, 0.374], ["Nb", 0.2506, 0.0073, 0.6008], ["O", 0.4101, 0.4808, 0.2387], ["O", 0.0443, 0.9243, 0.7132], ["O", 0.493, 0.3055, 0.6937], ["O", 0.1725, 0.2725, 0.2097], ["O", 0.1972, 0.0178, 0.3388], ["Al", 0.7687, 0.6136, 0.743], ["Al", 0.9655, 0.2106, 0.6092], ["O", 0.1418, 0.4899, 0.4882], ["O", 0.6802, 0.6917, 0.4031], ["Al", 0.072, 0.0819, 0.6849], ["O", 0.1046, 0.0509, 0.4543], ["Al", 0.2671, 0.8852, 0.7324], ["O", 0.172, 0.4489, 0.7682], ["O", 0.5335, 0.0213, 0.4364], ["O", 0.4946, 0.7457, 0.4358], ["O", 0.8359, 0.6811, 0.6813], ["O", 0.8669, 0.2873, 0.8163], ["O", 0.0516, 0.8757, 0.6093], ["Al", 0.2925, 0.4671, 0.5134], ["O", 0.216, 0.8535, 0.667], ["O", 0.3517, 0.3976, 0.5673], ["Al", 0.5112, 0.208, 0.5292], ["Al", 0.0725, 0.1924, 0.2683], ["Al", 0.0599, 0.4145, 0.327], ["Al", 0.5674, 0.3351, 0.6319], ["Al", 0.2444, 0.6377, 0.7612], ["Nb", 0.3854, 0.4916, 0.3031], ["Al", 0.0218, 0.8435, 0.7754], ["O", 0.0047, 0.6155, 0.6499], ["O", 0.8877, 0.4831, 0.536], ["Al", 0.7505, 0.8269, 0.5475], ["Al", 0.1921, 0.6784, 0.6441], ["O", 0.3287, 0.4357, 0.6813], ["O", 0.2264, 0.2893, 0.3096], ["Al", 0.8163, 0.4066, 0.3841], ["Al", 0.0208, 0.3579, 0.4459], ["O", 0.6619, 0.1948, 0.7373], ["O", 0.7324, 0.4854, 0.3518], ["O", 0.8006, 0.9776, 0.8025], ["Al", 0.3432, 0.998, 0.3247], ["O", 0.9081, 0.1669, 0.4501], ["O", 0.225, 0.8002, 0.3039], ["O", 0.2347, 0.5491, 0.3129], ["O", 0.9079, 0.435, 0.4462], ["Al", 0.6768, 0.6429, 0.6535], ["O", 0.6738, 0.2047, 0.518], ["Al", 0.8245, 0.3278, 0.7599], ["Al", 0.0594, 0.918, 0.4992], ["O", 0.3933, 0.6404, 0.5387], ["Al", 0.0067, 0.1223, 0.4915], ["Al", 0.8772, 0.4663, 0.6781], ["O", 0.1867, 0.5809, 0.6964], ["O", 0.3682, 0.3494, 0.7792], ["Al", 0.75, 0.9587, 0.6283], ["O", 0.8489, 0.7356, 0.7884], ["O", 0.6595, 0.6709, 0.5157], ["O", 0.0988, 0.2184, 0.7258], ["O", 0.1189, 0.7578, 0.7628], ["O", 0.4964, 0.4468, 0.3402], ["O", 0.7231, 0.7883, 0.6148], ["Al", 0.3556, 0.7669, 0.5608], ["O", 0.6558, 0.3516, 0.428], ["Al", 0.4888, 0.1609, 0.7239], ["O", 0.3921, 0.1542, 0.4834], ["Al", 0.6565, 0.8092, 0.3566], ["O", 0.7807, 0.2325, 0.3705], ["O", 0.0355, 0.7512, 0.4895], ["O", 0.9835, 0.5162, 0.3464], ["Al", 0.4707, 0.8854, 0.6761], ["Al", 0.4412, 0.4197, 0.7228], ["Al", 0.8887, 0.1438, 0.3803], ["O", 0.7883, 0.8006, 0.3208], ["O", 0.926, 0.3416, 0.7034], ["O", 0.342, 0.0519, 0.7572], ["O", 0.6158, 0.3964, 0.5247], ["Al", 0.1959, 0.3074, 0.7837], ["O", 0.9739, 0.7658, 0.3556], ["O", 0.114, 0.351, 0.6311], ["Al", 0.1938, 0.1678, 0.3603], ["O", 0.1628, 0.6533, 0.5751], ["O", 0.3562, 0.934, 0.5739], ["O", 0.9107, 0.9349, 0.517], ["O", 0.3814, 0.8162, 0.7327], ["O", 0.2183, 0.1586, 0.6417], ["Al", 0.5303, 0.3285, 0.3784], ["Al", 0.9846, 0.9273, 0.3226], ["O", 0.7833, 0.1601, 0.6145], ["O", 0.5009, 0.1645, 0.3491], ["O", 0.0203, 0.0176, 0.2655], ["O", 0.8151, 0.4796, 0.741], ["Al", 0.7846, 0.6609, 0.3571], ["O", 0.9435, 0.1895, 0.5442], ["O", 0.3832, 0.7612, 0.6291], ["H", 0.1706, 0.2141, 0.1823], ["H", 0.4452, 0.1463, 0.2469], ["H", 0.3108, 0.0028, 0.2322], ["H", 0.2704, 0.3558, 0.2141], ["H", 0.1164, 0.0676, 0.8273], ["H", 0.3702, 0.7756, 0.8298], ["H", 0.75, 0.88, 0.8121], ["H", 0.2311, 0.0355, 0.7996]]}, "definitions": "The barrier for holes is the channel's valence edge less the insulator's, and that for electrons is the insulator's conduction edge less the channel's. By our own rule, the glass's valence edge passes over one filled level for every 20 anions, which in oxides usually puts it 0.2 to 0.7 eV under the highest, and with nitrogen can put it further. Its conduction edge passes over up to as many empty levels that are spread over fewer than ten atoms.", "run_times": ["r²SCAN and HSE06 on the channel in our DFT code, 2 runs (3 to 12 atoms): 8 to 30 s each on 16 vCPUs (AMD EPYC, Intel Xeon).", "melt, quench and vibrations of the glass with PET-MAD, 6 runs (120 atoms): 2,654 to 5,078 s each on 4 vCPUs (AMD EPYC).", "r²SCAN relaxation of the glass in our DFT code, 6 runs (120 atoms): 116 to 517 s each on 16 vCPUs (AMD EPYC, Intel Xeon).", "levels of the glass in our DFT code, once with HSE06 and twice with dielectric-dependent PBE0, 6 runs (120 atoms): 138 to 268 s each on 16 vCPUs (AMD EPYC).", "melt and quench of the film with PET-MAD, 16 runs (142 atoms): 1,192 to 1,710 s each on 4 vCPUs (Intel Xeon).", "relaxation of the sheet on the film with PET-MAD and D3, 16 runs (178 atoms): 500 to 867 s each on 4 vCPUs (AMD EPYC).", "r²SCAN+rVV10 relaxation of the stack in our DFT code, 16 runs (178 atoms): 46 to 135 s each on 16 vCPUs (AMD EPYC, Intel Xeon)."]}